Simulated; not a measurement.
{"formula": "PtZnGe", "space_group": "F-43m", "property": "band gap", "method": {"name": "HSE06, without phonons or spin–orbit coupling", "program": "dft", "known_error": "In our tests HSE06 closed several narrow gaps, of up to 0.3 eV, and an optical one of 0.75 eV. A zero can also be false where the real crystal has a lower symmetry."}, "values": {"band_gap_eV": 0.0, "band_gap_with_spin_orbit_eV": null}, "structure": {"cell": {"a": 5.917}, "sites": [["Pt", "4a", 0, 0, 0], ["Zn", "4c", 0.25, 0.25, 0.25], ["Ge", "4d", 0.75, 0.75, 0.75]], "relaxed_in": "r²SCAN", "starting_structure": "a calculated one from the Alexandria database"}, "ground_state": {"method": "r²SCAN", "program": "dft", "energy_above_hull_meV_per_atom": 31, "band_gap_eV": 0.0, "band_gap_with_spin_orbit_eV": 0.0, "magnetic_order": "none"}, "notes_on_the_results": {"notes": ["HSE06 with spin–orbit coupling wasn't run, since so plain a metal would have no gap with it either."]}, "run_times": {"this_property": ["HSE06 single point with band energies (3 atoms, 7×7×7 k-mesh, bands at 4 k-points): 13 s on 16 vCPUs (AMD EPYC)."]}}